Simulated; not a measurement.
{"formula": "GaAl3As4", "space_group": "P-43m", "property": "point defect", "of": {"defect": "C on As's site"}, "method": {"name": "HSE06 supercell at one k-point, with the atoms held where r²SCAN left them after a search in PBEsol, and corrected for its size", "program": "VASP 6.6.1, with our DFT code for the band gap and the permittivities, and pydefect 0.10.1 for the correction", "known_error": "Only two deep acceptors' levels were checked, which were 0.06 and 0.13 eV deeper than measured."}, "notes": ["Charges from +1 to −1 were calculated, in a supercell of 48 atoms whose images lie 9.8 Å apart. There, at one mean-value k-point, away from Γ, VASP relaxed eight defect structures with PBEsol, and then, with r²SCAN, the best at each charge that the defect held. A relaxation stops, often at its first step in the second functional, once it is predicted to gain under 4 meV more in the first or 8 meV in the second, and that gain is counted. One that runs out of steps may have up to 50 meV left. The size correction (after Kumagai and Oba) uses a static permittivity of 11.0.", "Only the nearest neighbours are listed, so longer bonds may be left out.", "A shallow level's depth isn't the hybrid's own, since the model takes its mass and permittivity from the study in r²SCAN.", "The remaining notes are on the crystal's structure and ground state.", "The gap in r²SCAN is typically 20 to 30% too narrow, by our tests."], "caution": "Some of these results are doubtful; see the notes after them.", "structure": {"cell": {"a": 5.677}, "sites": [["Ga", "1a", 0, 0, 0], ["Al", "3c", 0, 0.5, 0.5], ["As", "4e", 0.2504, 0.2504, 0.2504]], "relaxed_in": "r²SCAN", "starting_structure": "an ordered model of a disordered alloy, made by putting other elements into a structure from the Materials Project or the Crystallography Open Database and relaxing it with the learned potential PET-OMat"}, "values": {"host_band_gap_eV": 1.9, "stable_charges": [0, -1], "transition_levels": [{"charges": "0/-1", "above_valence_band_eV": 0.07, "below_conduction_band_eV": 1.82, "kind": "shallow acceptor"}]}, "ground_state": {"method": "r²SCAN", "program": "our DFT code", "energy_above_hull_meV_per_atom": 3, "magnetic_order": "none"}, "notes_on_the_results": {"notes": ["VASP then ran HSE06 on two of the defect's structures and on the perfect cell, with the atoms held. Those are the states that were stable in r²SCAN or might become so, and the hybrid hasn't tested any other charge. The valence-band top is the perfect cell's highest level, moved by r²SCAN's step from its k-point to the true top, and the gap of 1.9 eV is HSE06's by our DFT code.", "As the Fermi level rises through the gap, the defect's charge goes from 0 to −1. (0/−1) is shallow: no deeper state of its hole was found, and a hydrogen-like model with a calculated band mass of 0.67 free-electron masses binds it by roughly 0.075 eV. No positive state was found to be stable in the gap.", "Counting from the valence-band top, the study from r²SCAN's energies, in the same gap, has (0/−1) shallow, about 0.075 eV from the valence-band top by a hydrogen-like model.", "At a charge of −1, it has 3 Al at 2.02 Å and 1 Ga at 2.06 Å, where As had 1 Ga at 2.46 Å and 3 Al at 2.46 Å.", "In HSE06 some of the charge is in a band at a charge of 0, so that state is left out.", "These further numbers aren't settled. A state at a charge of 0 isn't counted, since some of the charge is in a band. If it is counted, then by HSE06's own states, at 0 and −1, (0/−1) lies 0.13 eV inside the valence band. The energy of so spread a hole depends on the cell. At its one k-point, the perfect crystal's highest filled level lies 0.52 eV below the valence-band top, and the hole gains up to 0.12 eV by exchange with itself."]}, "run_times": {"this_property": ["Our DFT code, r²SCAN single point (8 atoms, 54 k-points): 6 s on 4 vCPUs (AMD EPYC).", "Our DFT code, HSE06 single point with band energies (8 atoms, 54 k-points, bands at 1 k-point): 14 s on 16 vCPUs (AMD EPYC).", "Our DFT code, r²SCAN single point with band energies (8 atoms, 5×5×5 k-mesh, bands at 4 k-points): 4 s on 4 vCPUs (AMD EPYC).", "Our DFT code, r²SCAN DFPT Γ-point phonons, permittivity and Born charges with their ground state (8 atoms, 5×5×5 k-mesh, 5×5×5 k-mesh for the density and further k-points of its own for the field's response): 24 s on 16 vCPUs (AMD EPYC).", "pydefect, finite-size charge corrections, 8 runs: 2 s each on 4 vCPUs (AMD EPYC), summing to 16 s.", "Its runs, timed or not, include those on the perfect crystal, and the semilocal search for the defect's structures."]}}